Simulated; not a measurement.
{"formula": "V4GeC2S", "space_group": "P-6m2", "property": "electric field gradients and quadrupole couplings", "method": {"name": "r²SCAN", "program": "dft", "known_error": "In our tests on 74 crystals, 83 quadrupole couplings of various elements lay typically 10% from the measured ones, and within 25% four times in five, though small ones can be far off."}, "notes": ["The gradients are for atoms at rest. Vzz is the tensor's principal value of largest size. A coupling is the size of eQVzz/h, for the isotope's tabulated quadrupole moment Q (Stone, IAEA, INDC(NDS)-0833, 2021). A site's number counts its element's sites in the structure's order."], "caution": "Some of these results are doubtful; see the notes after them.", "values": {"sites": {"V1": {"Vzz_1e21_V_per_m2": 1.23, "asymmetry": 0.0, "Vzz_axis": "along c", "isotope": "51V", "quadrupole_coupling_size_MHz": 1.55, "highest_NQR_line_MHz": 0.332}, "V2": {"Vzz_1e21_V_per_m2": 1.16, "asymmetry": 0.0, "Vzz_axis": "along c", "isotope": "51V", "quadrupole_coupling_size_MHz": 1.46, "highest_NQR_line_MHz": 0.313}, "Ge": {"Vzz_1e21_V_per_m2": -17.4, "asymmetry": 0.0, "isotope": "73Ge", "quadrupole_coupling_size_MHz": 82.3, "highest_NQR_line_MHz": 13.7}, "C": {"Vzz_1e21_V_per_m2": 0.38, "asymmetry": 0.0}, "S": {"Vzz_1e21_V_per_m2": 2.04, "asymmetry": 0.0, "isotope": "33S", "quadrupole_coupling_size_MHz": 3.43, "highest_NQR_line_MHz": 1.71}}}, "structure": {"cell": {"a": 3.061, "c": 11.308}, "sites": [["V", "2g", 0, 0, 0.3551], ["V", "2h", "1/3", "2/3", 0.1719], ["Ge", "1a", 0, 0, 0], ["C", "2i", "2/3", "1/3", 0.2604], ["S", "1d", "1/3", "2/3", 0.5]], "relaxed_in": "r²SCAN", "starting_structure": "a calculated one from the Open Quantum Materials Database"}, "ground_state": {"method": "r²SCAN", "program": "dft", "energy_above_hull_meV_per_atom": 70, "magnetic_order": "none"}, "notes_on_the_results": {"notes": ["By Löwdin's projections, V1's d orbitals hold 3.93 electrons, and dxy + dx²−y² − (dxz + dyz)/2 − dz² is +0.11, with z along the axis of Vzz; V2's d orbitals hold 3.92 electrons, and dxy + dx²−y² − (dxz + dyz)/2 − dz² is 0.00, with z along the axis of Vzz. These counts move charge from anions to cations, so they compare only between sites with like neighbours, and to about 0.03 electron. A positive imbalance makes Vzz more positive, but uneven p orbitals, which aren't counted, often outweigh it.", "At Ge, C and S, a coarser mesh of k-points may change the gradient by up to a quarter, or by 0.04 × 10²¹ V/m² where it is small."]}, "run_times": {"this_property": ["r²SCAN single point with electric field gradients (8 atoms, 5,832 k-points): 18 s on 16 vCPUs (AMD EPYC).", "r²SCAN single point with electric field gradients (8 atoms, 2,646 k-points): 29 s on 4 vCPUs (AMD EPYC).", "r²SCAN single point (8 atoms, 1,280 k-points): 20 s on 4 vCPUs (AMD EPYC).", "Together these used 8.1 vCPU-minutes."]}}